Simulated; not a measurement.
{"formula": "TiTaTe4", "space_group": "C2/m", "property": "electric field gradients and quadrupole couplings", "method": {"name": "r²SCAN+rVV10", "program": "dft", "known_error": "In our tests on 74 crystals, 83 quadrupole couplings of various elements lay typically 10% from the measured ones, and within 25% four times in five, though small ones can be far off."}, "notes": ["The gradients are for atoms at rest. Vzz is the tensor's principal value of largest size. A coupling is the size of eQVzz/h, for the isotope's tabulated quadrupole moment Q (Stone, IAEA, INDC(NDS)-0833, 2021). A site's number counts its element's sites in the structure's order.", "Spin–orbit coupling is left out, which can move the gradients at and beside Ta and Te. In our tests it moved some heavy elements' by next to nothing, and Bi's in Bi₂Se₃ by over half."], "caution": "Some of these results are doubtful; see the notes after them.", "structure": {"cell": {"a": 15.029, "b": 3.744, "c": 6.489, "beta": 115.63}, "sites": [["Ti", "2a", 0, 0, 0], ["Ta", "2d", 0, 0.5, 0.5], ["Te", "4i", 0.1294, 0, 0.4601], ["Te", "4i", 0.3718, 0, 0.0361]], "relaxed_in": "r²SCAN+rVV10", "starting_structure": "a calculated one from the Open Quantum Materials Database"}, "values": {"sites": {"Ti": {"Vzz_1e21_V_per_m2": -3.56, "asymmetry": 0.16, "Vzz_axis": "at 46° to its shortest bond (to Te)", "isotope": "49Ti", "quadrupole_coupling_size_MHz": 21.3, "highest_NQR_line_MHz": 4.55}, "Ta": {"Vzz_1e21_V_per_m2": -17.7, "asymmetry": 0.21, "isotope": "181Ta", "quadrupole_coupling_size_MHz": 1358, "highest_NQR_line_MHz": 290}, "Te1": {"Vzz_1e21_V_per_m2": -10.2, "asymmetry": 0.17}, "Te2": {"Vzz_1e21_V_per_m2": -9.13, "asymmetry": 0.05}}}, "ground_state": {"method": "r²SCAN+rVV10", "program": "dft", "energy_above_hull_meV_per_atom": 18, "magnetic_order": "none"}, "notes_on_the_results": {"notes": ["At Ta, Te1 and Te2, a coarser mesh of k-points may change the gradient by up to a quarter, or by 0.04 × 10²¹ V/m² where it is small."]}, "run_times": {"this_property": ["r²SCAN+rVV10 single point with electric field gradients, 2 runs (6 atoms): 12 s (1,296 k-points) and 33 s (3,024 k-points) on 16 vCPUs (AMD EPYC)."]}}